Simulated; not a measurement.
{"formula": "ThTeO5", "space_group": "C2/c", "property": "relaxed structure and formation energy", "method": {"name": "r²SCAN", "program": "our DFT code", "known_error": "On oxides and halides in our tests, it missed measured formation enthalpies by 0.07 eV per atom and volumes by 1% on average. Its competing phases and elements may have used any of our builds. Put on one zero, their energies agreed within 0.13 meV per atom in nine of ten, but about one magnetic run in fifty ended in another state."}, "notes": ["A learned potential took the relaxation's first steps, and DFT finished it. No distortion of lower symmetry was looked for, except any that an order of spins or orbitals brings, so the crystal may be unstable against one.", "The values with spin–orbit coupling rest on a further run, with no atom moved. All the others leave it out. In our tests on ThN and ThTe, the coupling raised the formation energy by 0.01 eV per atom in our DFT code, but by 0.06 and 0.03 in VASP.", "The hull is built from a list of measured and predicted phases of these elements, in the same method. Most of those were relaxed by a learned potential and then loosely by DFT, which in a few left the potential's cell as it was.", "In our tests the cohesive energies of Th to Cm missed by up to 1 eV per atom.", "A label such as O1 counts that element's sites, in the structure's order.", "The formation energy is relative to fcc Th, trigonal Te and O₂ molecules.", "Our list of phases has no other structure of this formula, so none was compared.", "Thorium has no stable isotope, so this crystal is radioactive.", "The gap in r²SCAN is typically 20 to 30% too narrow, by our tests."], "values": {"formation_energy_eV_per_atom": -2.368, "energy_above_hull_meV_per_atom": 0, "cohesive_energy_eV_per_atom": 5.57, "band_gap_eV": 2.76, "gap_is_direct": false, "least_direct_gap_eV": 3.01, "density_g_per_cm3": 7.03, "volume_Å3_per_atom": 14.83, "magnetic_order": "none", "formation_energy_with_spin_orbit_eV_per_atom": -2.359, "band_gap_with_spin_orbit_eV": 2.78, "least_direct_gap_with_spin_orbit_eV": 3.03, "dimensions_of_bonding": 3, "is_polar": false, "nearest_neighbours_Å": {"Te–O": 1.87, "Th–O": 2.22}, "neighbours": {"Th": "7 O at 2.22 to 2.54 Å [distorted ThO₇ pentagonal bipyramid]", "Te": "6 O (2 at 1.87, 2 at 1.92 and 2 at 2.00 Å) [TeO₆ octahedron, angles 83 to 97°]", "O1": "2 Te at 2.00 Å (151° apart) and 1 Th at 2.54 Å", "O2": "1 Te at 1.92 Å and 2 Th at 2.36 and 2.46 Å", "O3": "1 Te at 1.87 Å and 1 Th at 2.22 Å"}, "shortest_distances_of_other_pairs_Å": {"Th–Th": 3.9}, "lowest_mixture_of_other_formulas": [{"formula": "TeO3", "space_group": "R-3c", "share_of_atoms": 0.571, "formation_energy_eV_per_atom": -0.932, "structure_is_from": "the Materials Project"}, {"formula": "ThO2", "space_group": "Fm-3m", "share_of_atoms": 0.429, "formation_energy_eV_per_atom": -4.194, "structure_is_from": "the Materials Project"}], "energy_above_that_mixture_meV_per_atom": -38}, "structure": {"cell": {"a": 9.019, "b": 6.597, "c": 7.726, "beta": 115.39}, "sites": [["Th", "4e", 0, 0.4611, 0.25], ["Te", "4a", 0, 0, 0], ["O", "4e", 0, 0.076, 0.25], ["O", "8f", 0.009, 0.2888, 0.9723], ["O", "8f", 0.2288, 0.0153, 0.6168]], "relaxed_in": "r²SCAN", "before_relaxation": {"source": "a guess, made by putting other elements into another crystal's structure, and relaxing or resizing it with learned potentials", "space_group": "C2/c", "cell": {"a": 8.993, "b": 6.624, "c": 7.753, "beta": 115.49}, "sites": [["Th", "4e", 0, 0.46, 0.25], ["Te", "4a", 0, 0, 0], ["O", "4e", 0, 0.0793, 0.25], ["O", "8f", 0.0125, 0.2879, 0.9723], ["O", "8f", 0.2308, 0.0207, 0.618]]}}, "notes_on_the_results": {"notes": ["Through its 7 O, Th shares edges with 2 Th and 2 Te, and corners with 4 Te. Through its 6 O, Te shares edges with 2 Th, and corners with 4 Th and 2 Te (Te–O–Te 151°).", "The relaxed crystal is itself among the listed phases, one built by analogy with a form of CeTeO₅.", "No moments survive from a start with parallel spins.", "The band gap is indirect, from Γ to the zone-boundary point k = (1, 0, 0). The least direct gap lies at Γ. Here k is in the reciprocal axes of the conventional cell."]}, "run_times": {"relaxation_and_ground_state": ["The learned potential PET-MAD, first guess at the structure, which DFT may not use (14 atoms): 13 s on 4 vCPUs (Intel Xeon).", "Our DFT code, r²SCAN single point, 3 runs (14 atoms): from 12 s (32 k-points) to 29 s (196 k-points) on 4 vCPUs (AMD EPYC), summing to 57 s.", "Our DFT code, r²SCAN relaxation (14 atoms, 48 k-points, 5 steps): 6 s on 16 vCPUs (AMD EPYC).", "Our DFT code, r²SCAN single point with band energies (14 atoms, 48 k-points, bands at 109 k-points): 7 s on 16 vCPUs (AMD EPYC).", "Our DFT code, r²SCAN single point with band energies, 2 runs (14 atoms, 48 k-points): 5 s (bands at 10 k-points) and 16 s (bands at 20 k-points) on 4 vCPUs (AMD EPYC).", "Our DFT code, r²SCAN+SOC single point with band energies (14 atoms, 32 k-points, bands at 10 k-points): 8 s on 16 vCPUs (AMD EPYC).", "Together these used 12 vCPU-minutes."]}}